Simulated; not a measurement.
{"formula": "CrTa2O5N", "space_group": "Cmmm", "property": "band gap", "method": {"name": "HSE06, without phonons or spin–orbit coupling, but for the values that name the coupling", "program": "dft", "known_error": "In our tests on 44 magnetic insulators of 3d metals, HSE06 missed the measured gap, mostly an edge of absorption, by 0.7 eV on average, and was usually too wide."}, "notes": ["Whether the gap is direct is judged in the zone of the magnetic cell, which is twice as large as the crystal's primitive cell and folds its bands.", "Excitations within a partly filled d shell can absorb light far below this gap.", "That is with the moments along c, and is only an estimate, since a magnet's band edges may be other states in the two methods.", "The remaining notes are on the crystal's structure and ground state.", "r²SCAN+U can choose the wrong magnetic order, or give one to a crystal that really has none."], "caution": "The crystal's structure or ground state is in some doubt; see the notes after the results.", "structure": {"cell": {"a": 6.605, "b": 6.653, "c": 9.197}, "sites": [["Cr", "2a", 0, 0, 0], ["Cr", "2c", 0.5, 0, 0.5], ["Ta", "4k", 0, 0, 0.3434], ["Ta", "4l", 0, 0.5, 0.1679], ["O", "4i", 0, 0.3048, 0], ["O", "8n", 0, 0.3052, 0.3271], ["O", "8o", 0.1987, 0, 0.1631], ["N", "4h", 0.1968, 0, 0.5]], "relaxed_in": "r²SCAN+U (U = 1 eV on Cr)", "starting_structure": "a calculated one from the Alexandria database"}, "values": {"band_gap_eV": 2.9, "gap_type": "indirect", "least_direct_gap_eV": 2.99, "band_gap_with_spin_orbit_eV": 2.9, "sizes_of_the_largest_moments_within_atomic_spheres_μB": {"Cr": 2.47}}, "ground_state": {"method": "r²SCAN+U", "program": "dft", "energy_above_hull_meV_per_atom": 44, "band_gap_eV": 1.88, "band_gap_with_spin_orbit_eV": 1.88, "magnetic_order": "antiferromagnetic"}, "notes_on_the_results": {"notes": ["Spin–orbit coupling doesn't change the gap in r²SCAN+U on this structure, and so is taken not to change HSE06's.", "The remaining notes are on the crystal's structure and ground state.", "In rougher runs, whose k-points may differ, another magnetic order lies only 2.5 meV per Cr above the one that is given, and has a gap in r²SCAN+U that is about 0.5 eV narrower."]}, "run_times": {"this_property": ["HSE06 single point with band energies (36 atoms, 20 k-points, bands at 8 k-points, spin-polarised): 2.1 min on 16 vCPUs (AMD EPYC)."]}}